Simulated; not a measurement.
{"material": "amorphous SiO₂/largely crystalline HfO₂ with an oxide layer of 75% Tl and 25% Lu", "family": "dipole layers between amorphous silica and largely crystalline hafnia", "design": {"dopant": "Tl", "codopant": "Lu", "share": 25}, "added_cations_1e14_per_cm2": {"Lu": 1.81, "Tl": 5.44}, "method": "Learned potentials made this structure. NEP89 quenched the two films, and PET-MAD relaxed them, and then, with every mass set to 25 u, melted the middle of the stack at 5000 K, held it at 3200 K for 4.5 ps, cooled it to 1400 K in 9 ps and then to 100 K, and relaxed it. r²SCAN at 500 eV (PAW, Γ point, dipole correction) then relaxed it for up to 12 steps, towards 0.12 eV/Å. Atoms tagged 0 stayed where the potentials put them, and those tagged 2 moved as one body. The undoped stacks' and crystalline oxides' values were calculated beforehand in the DFT code, with the same PAW files. A threshold shift is the vacuum step of a blank, which is the same stack with a layer of HfO₂, less this stack's.", "check_against_measurements": "This method missed its check: for six elements, differences between mean shifts were 0.32 V off, where 0.25 was allowed and predicting no change gives 0.44. That supports a large change's direction, and not its size. The other quantities are unchecked. No measured shift was compared for Lu. No measured shift was compared for Tl.", "limits": "There is no silicon channel, gate metal or fixed charge, and the layer was put at the interface by hand. The potentials have no explicit long-range electrostatics. PET-MAD's energies favour large dipoles more than r²SCAN's do, so it probably exaggerates differences between layers. The slab's free faces can set its gap. The melt's height is fixed by an assumed volume for each oxide, which the added thickness mostly repeats.", "note": "This is one small glass. Its step scatters from glass to glass by 0.6 to 1.2 V, depending on the layer, so only the mean of many is a prediction. A state's shares are as the DFT code divides it among the atoms, and another division would give other shares.", "zero_of_the_shifts": "The blank only adds HfO₂ to HfO₂, which should shift nothing, yet its vacuum step lies 0.26 ± 0.05 V from that of the stack with no layer, for an unknown cause. So the zero of these shifts is unsure by about that much, and those from the blank were mostly more negative than the measured ones.", "threshold_shift_of_all_cells_V": {"mean": -0.872, "standard_error": 0.071, "cells": 125, "mean_from_the_stack_with_no_layer": -0.607}, "r2SCAN": {"vacuum_step_hafnia_less_silica_eV": -0.044, "slab_gap_eV": 3.202, "highest_filled_state_shares": {"O": 0.95, "Si": 0.0, "Hf": 0.05, "Tl": 0.0, "Lu": 0.0}, "lowest_empty_state_shares": {"O": 0.37, "Si": 0.15, "Hf": 0.01, "Tl": 0.47, "Lu": 0.0}, "threshold_shift_V": -1.232, "largest_force_left_eV_per_angstrom": 0.078, "dopants": {"Lu": {"effective_coordination_number": 4.56, "oxygen_bond_angstrom": 2.181, "share_of_its_oxygens_on_Si": 0.4, "share_of_its_oxygens_on_Hf": 0.8}, "Tl": {"effective_coordination_number": 2.65, "oxygen_bond_angstrom": 2.576, "share_of_its_oxygens_on_Si": 0.75, "share_of_its_oxygens_on_Hf": 0.58}}, "Si_O_Si_bridges": 39, "oxygens_on_one_Si": 17, "O_O_bonds": 0}, "structure_from_the_learned_potentials": {"cell_angstrom": [10.5, 10.5, 29.0], "elements": "O O O O O O Si O Si Si Si O O O O O Si Si Si O O O O O O Si Si Si O O O Si O O O O Si O O O O Si O O O O Si Si O O Si Si O O Si O O O O O Si Si Si Si O O O Si O O O Si O O Hf O O Hf Hf Hf O O O Hf O O O O Hf O O O Hf O O Hf O O O O Hf O Hf O O Hf O O O O O O Hf Hf Hf O Hf Hf O O O Hf Hf O Hf O O O Hf O Hf O O O O O O O O Hf Hf O O Hf Tl Lu Tl O Lu O O Tl Tl O O O Tl Tl", "tags": "01000110010010111010110110011101111010000110111101110000110000011010101022221112112112212212212122211122122221112211111112221112121121212122221111111111111111", "positions_angstrom": [[2.609, 7.785, 8.151], [7.261, 2.997, 16.565], [5.663, 5.964, 8.368], [4.306, 8.141, 6.202], [8.296, 1.01, 6.039], [9.116, 8.137, 11.457], [8.924, 2.986, 16.814], [8.242, 5.737, 7.362], [5.286, 4.387, 8.301], [6.298, 3.666, 15.357], [10.488, 8.053, 6.316], [6.395, 3.799, 7.292], [5.51, 3.642, 9.683], [2.153, 3.563, 5.582], [9.634, 3.268, 15.403], [1.536, 9.94, 8.698], [3.804, 0.552, 14.662], [8.825, 5.439, 5.876], [1.313, 8.356, 8.859], [3.838, 4.085, 7.639], [7.151, 0.768, 12.287], [4.033, 9.438, 15.029], [0.274, 1.742, 5.872], [2.061, 3.8, 15.025], [0.567, 8.963, 12.9], [6.728, 1.001, 6.369], [0.624, 3.317, 6.116], [0.083, 9.413, 14.442], [7.678, 7.035, 9.656], [7.713, 9.844, 9.987], [6.477, 1.127, 7.997], [5.052, 0.689, 8.784], [3.696, 1.615, 8.6], [5.377, 0.587, 10.374], [6.901, 0.203, 14.942], [6.797, 8.0, 7.386], [2.512, 2.708, 9.016], [1.538, 8.068, 5.798], [9.853, 0.628, 8.067], [2.889, 5.972, 6.127], [6.051, 10.086, 5.945], [6.586, 10.306, 11.115], [1.249, 1.836, 9.534], [4.785, 4.361, 5.222], [3.473, 6.759, 15.6], [4.404, 1.098, 16.086], [6.433, 1.122, 13.727], [0.441, 0.485, 9.252], [9.567, 6.902, 5.578], [6.587, 2.716, 14.04], [0.036, 8.919, 11.394], [7.752, 8.315, 10.626], [9.976, 4.324, 5.547], [4.895, 9.647, 8.267], [7.15, 6.618, 8.18], [6.222, 2.207, 5.385], [5.462, 5.334, 18.008], [1.055, 8.031, 10.435], [7.487, 4.775, 5.113], [0.604, 3.731, 7.671], [3.409, 4.463, 6.105], [5.507, 8.925, 6.948], [6.265, 3.812, 5.671], [8.72, 8.119, 16.408], [4.655, 8.462, 17.411], [0.049, 7.833, 7.968], [4.846, 3.593, 16.086], [2.859, 7.511, 6.567], [2.597, 3.964, 9.936], [9.984, 9.557, 5.967], [10.379, 10.37, 10.653], [9.77, 0.587, 6.46], [8.926, 3.646, 21.873], [1.933, 8.897, 21.88], [7.176, 10.311, 22.358], [3.676, 1.251, 23.887], [3.622, 2.742, 18.617], [2.87, 3.177, 16.706], [2.196, 8.751, 19.744], [5.428, 2.398, 23.461], [0.46, 3.146, 12.841], [0.153, 9.789, 19.95], [3.681, 8.942, 23.838], [5.364, 6.109, 19.746], [9.234, 4.219, 17.891], [1.929, 6.175, 22.07], [7.179, 6.502, 23.882], [0.245, 4.727, 20.097], [7.178, 5.061, 22.357], [1.928, 3.648, 21.876], [6.632, 5.18, 15.018], [5.431, 3.644, 21.874], [3.677, 10.31, 22.361], [7.2, 5.129, 20.268], [8.928, 8.895, 21.876], [0.137, 5.939, 18.249], [0.179, 6.502, 23.884], [5.426, 0.924, 22.072], [7.178, 1.252, 23.883], [9.669, 7.043, 19.527], [2.714, 8.306, 16.627], [7.308, 2.517, 19.4], [8.927, 2.399, 23.458], [3.679, 3.693, 23.832], [6.712, 7.712, 19.43], [1.93, 7.646, 23.462], [1.928, 0.925, 22.072], [0.177, 1.253, 23.885], [3.68, 6.5, 23.883], [9.336, 1.603, 17.52], [1.475, 1.749, 16.685], [3.666, 4.981, 20.286], [0.178, 10.312, 22.361], [3.678, 5.061, 22.356], [8.588, 3.82, 19.816], [8.985, 9.152, 17.671], [5.434, 9.292, 19.635], [5.762, 9.845, 16.38], [0.961, 2.038, 19.529], [1.743, 4.491, 17.854], [6.427, 8.7, 11.579], [5.429, 7.647, 23.458], [1.928, 2.398, 23.46], [0.177, 8.943, 23.836], [8.742, 8.756, 19.671], [3.624, 10.14, 20.243], [1.708, 7.304, 18.181], [8.928, 0.922, 22.07], [2.13, 3.674, 19.722], [5.426, 8.896, 21.873], [0.72, 2.222, 14.515], [7.226, 10.059, 20.295], [5.429, 6.173, 22.068], [9.522, 6.728, 16.734], [7.176, 8.944, 23.833], [2.09, 9.833, 18.032], [7.178, 3.695, 23.834], [3.994, 7.669, 19.833], [0.175, 3.694, 23.831], [0.178, 5.062, 22.358], [8.929, 7.647, 23.461], [8.929, 6.174, 22.07], [2.42, 1.082, 14.132], [0.531, 0.747, 18.198], [3.114, 3.459, 12.392], [5.504, 6.455, 16.304], [8.866, 4.34, 13.013], [7.055, 8.093, 16.248], [5.682, 2.373, 18.134], [4.854, 0.841, 13.422], [5.883, 0.213, 18.137], [0.25, 4.842, 9.776], [3.52, 7.801, 13.195], [9.271, 8.594, 14.943], [1.312, 8.875, 15.351], [10.244, 0.459, 14.447], [7.673, 2.883, 9.851], [0.986, 5.814, 14.51]]}, "structure_after_r2SCAN": {"cell_angstrom": [10.5, 10.5, 29.0], "elements": "O O O O O O Si O Si Si Si O O O O O Si Si Si O O O O O O Si Si Si O O O Si O O O O Si O O O O Si O O O O Si Si O O Si Si O O Si O O O O O Si Si Si Si O O O Si O O O Si O O Hf O O Hf Hf Hf O O O Hf O O O O Hf O O O Hf O O Hf O O O O Hf O Hf O O Hf O O O O O O Hf Hf Hf O Hf Hf O O O Hf Hf O Hf O O O Hf O Hf O O O O O O O O Hf Hf O O Hf Tl Lu Tl O Lu O O Tl Tl O O O Tl Tl", "tags": "01000110010010111010110110011101111010000110111101110000110000011010101022221112112112212212212122211122122221112211111112221112121121212122221111111111111111", "positions_angstrom": [[2.609, 7.785, 8.151], [7.748, 3.157, 16.43], [5.663, 5.964, 8.368], [4.306, 8.141, 6.202], [8.296, 1.01, 6.039], [9.2, 8.12, 11.437], [9.403, 3.12, 16.685], [8.242, 5.737, 7.362], [5.286, 4.387, 8.301], [6.722, 3.773, 15.261], [10.488, 8.053, 6.316], [6.395, 3.799, 7.292], [5.533, 3.664, 9.69], [2.153, 3.563, 5.582], [10.128, 3.41, 15.279], [1.539, 9.948, 8.649], [4.07, 0.564, 14.422], [8.825, 5.439, 5.876], [1.317, 8.368, 8.84], [3.838, 4.085, 7.639], [7.423, 0.853, 12.138], [4.424, 9.478, 14.77], [0.274, 1.742, 5.872], [2.633, 3.697, 14.805], [0.76, 8.968, 12.821], [6.728, 1.001, 6.369], [0.624, 3.317, 6.116], [0.397, 9.506, 14.355], [7.681, 7.019, 9.663], [7.786, 9.8, 9.908], [6.477, 1.127, 7.997], [5.099, 0.666, 8.81], [3.743, 1.586, 8.656], [5.476, 0.573, 10.384], [7.207, 0.345, 14.809], [6.797, 8.0, 7.386], [2.575, 2.652, 9.105], [1.538, 8.068, 5.798], [9.853, 0.628, 8.067], [2.889, 5.972, 6.127], [6.051, 10.086, 5.945], [6.738, 10.336, 11.08], [1.26, 1.828, 9.526], [4.785, 4.361, 5.222], [3.864, 6.839, 15.505], [4.515, 1.131, 15.891], [6.754, 1.264, 13.599], [0.45, 0.48, 9.237], [9.567, 6.902, 5.578], [6.988, 2.851, 13.903], [0.118, 8.908, 11.376], [7.83, 8.306, 10.621], [9.976, 4.324, 5.547], [4.895, 9.647, 8.267], [7.15, 6.618, 8.18], [6.222, 2.207, 5.385], [5.924, 5.41, 17.896], [1.11, 8.023, 10.401], [7.487, 4.775, 5.113], [0.604, 3.731, 7.671], [3.409, 4.463, 6.105], [5.507, 8.925, 6.948], [6.265, 3.812, 5.671], [9.103, 8.259, 16.361], [5.012, 8.598, 17.241], [0.049, 7.833, 7.968], [5.324, 3.532, 16.033], [2.859, 7.511, 6.567], [2.682, 3.914, 9.998], [9.984, 9.557, 5.967], [10.413, 10.352, 10.632], [9.77, 0.587, 6.46], [9.401, 3.775, 21.739], [2.408, 9.026, 21.746], [7.651, 10.439, 22.225], [4.151, 1.38, 23.754], [4.076, 2.806, 18.496], [3.317, 3.083, 16.573], [2.676, 8.872, 19.624], [5.903, 2.527, 23.327], [0.784, 3.27, 12.714], [0.604, 9.927, 19.844], [4.156, 9.071, 23.705], [5.835, 6.237, 19.631], [9.711, 4.344, 17.76], [2.404, 6.304, 21.937], [7.654, 6.63, 23.749], [0.729, 4.86, 19.955], [7.652, 5.189, 22.223], [2.403, 3.776, 21.742], [6.942, 5.304, 14.906], [5.906, 3.773, 21.74], [4.152, 10.439, 22.228], [7.672, 5.264, 20.13], [9.402, 9.024, 21.743], [0.59, 6.053, 18.127], [0.654, 6.63, 23.751], [5.901, 1.052, 21.939], [7.653, 1.381, 23.749], [10.136, 7.163, 19.413], [3.07, 8.403, 16.492], [7.846, 2.634, 19.322], [9.402, 2.527, 23.324], [4.154, 3.822, 23.699], [7.156, 7.851, 19.268], [2.405, 7.775, 23.329], [2.403, 1.054, 21.938], [0.652, 1.382, 23.752], [4.155, 6.628, 23.75], [9.765, 1.719, 17.371], [1.837, 1.752, 16.486], [4.138, 5.098, 20.14], [0.653, 10.441, 22.227], [4.153, 5.189, 22.223], [9.091, 3.976, 19.7], [9.464, 9.309, 17.581], [5.904, 9.446, 19.508], [6.064, 10.005, 16.245], [1.403, 2.158, 19.35], [2.187, 4.524, 17.669], [6.562, 8.76, 11.619], [5.904, 7.776, 23.325], [2.403, 2.527, 23.327], [0.652, 9.072, 23.702], [9.218, 8.878, 19.574], [4.085, 10.268, 20.098], [2.165, 7.388, 18.055], [9.403, 1.051, 21.937], [2.599, 3.787, 19.562], [5.901, 9.024, 21.74], [1.127, 2.254, 14.33], [7.688, 10.197, 20.147], [5.904, 6.301, 21.934], [9.891, 6.859, 16.675], [7.65, 9.072, 23.699], [2.499, 9.922, 17.903], [7.653, 3.823, 23.701], [4.465, 7.801, 19.695], [0.65, 3.823, 23.698], [0.653, 5.191, 22.224], [9.404, 7.776, 23.328], [9.404, 6.303, 21.937], [2.692, 0.994, 13.782], [0.923, 0.824, 18.075], [3.744, 3.562, 12.327], [5.906, 6.619, 16.236], [9.247, 4.459, 12.945], [7.438, 8.268, 16.221], [6.186, 2.616, 18.096], [5.174, 1.033, 13.277], [6.248, 0.414, 17.968], [0.396, 4.826, 9.851], [3.844, 7.727, 13.107], [9.596, 8.7, 14.874], [1.662, 9.001, 15.229], [10.552, 0.555, 14.307], [7.741, 2.99, 9.899], [1.405, 5.714, 14.537]]}, "run_times": ["melt and quench of 2 cells with the learned potential PET-MAD, 64 runs (158 atoms): 1,978 to 5,809 s each on 4 vCPUs (AMD EPYC, Intel Xeon).", "r²SCAN relaxation, 126 runs (158 atoms): 113 to 1,008 s each on 16 vCPUs (AMD EPYC, Intel Xeon).", "HSE06 single point, 3 runs (158 atoms): 393 to 486 s each on 16 vCPUs (AMD EPYC)."]}